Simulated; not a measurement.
{"fragment": "MoF4", "formula": "MoF4", "face": "Mo(321)", "about": "Part of a network of reactions for the thermal atomic layer deposition of Mo on itself. The slab was cut from the crystal at rev-vdW-DF2's lattice (a = 3.149 Å), and is 8.2 Å thick, with its lowest 45% of atoms held. It has narrow (110) terraces, between close-packed steps. In rev-vdW-DF2's tests of this slab with Cl, CO and an adatom, a finer k-mesh than the energies' moved an energy of adsorption by up to 0.02 eV (0.9%), a wider cell (where the site was the same) by 0.010 eV (0.5%), and more held layers by 0.007 eV (0.4%), where the percentages are of those energies' mean size.", "method": "Plane-wave PAW DFT. rev-vdW-DF2 made the structures and vibrations, from starts that learned potentials proposed, and r²SCAN+rVV10, optB88-vdW and RPBE are single points on those structures. optB88-vdW is close kin to rev-vdW-DF2, so their agreement shows little, and RPBE has no dispersion, so it binds large fragments too weakly. A star marks what is adsorbed. Each fragment is alone in its cell on a clean face, where a film that grows is crowded and rough. Energies are electronic, with no zero-point energy unless they say so. The slab is Mo66, with its lowest 30 atoms held, in a cell of 1.11 nm² by 22.5 Å, with a dipole correction. Its k-mesh is 2×2 shifted for structures and 3×3 for energies, which are extrapolated from a Gaussian smearing of 0.2 eV. Each energy had a search for lower electronic states. rev-vdW-DF2's also tested for a magnet, and the other methods have spin only where it found one. Free molecules and solids were relaxed in rev-vdW-DF2 too, in cells and meshes of their own, and each method has one cutoff for them and the slab. Atoms count as bonded within 1.22 times the sum of their covalent radii plus 0.1 Å, and hollows of different stacking aren't told apart. Wavenumbers are with the slab held still, so by the reduced mass the stretch of a bond to one of its atoms is too low, by up to about half where that atom is much the lighter.", "search": "The learned potential PET-MAD relaxed 112 starts, which were made by docking it at random sites. It then tried 96 changes to the lowest. Another learned potential relaxed 144 more starts. DFT relaxed 4 of the proposed structures.", "known_errors": ["Against 9 binding energies of H, O and small molecules on Ru, Rh and Ir, derived from measurements, the mean absolute error was 0.33 eV (29% of the mean size) in rev-vdW-DF2, 0.49 (43%) in r²SCAN+rVV10, 0.33 (29%) in optB88-vdW and 0.29 (25%) in RPBE. In rev-vdW-DF2, all of them were too strong. RPBE's error is mostly that of NH₃ and two alkanes, which it binds too weakly or not at all. In rev-vdW-DF2, 7 differences between them of over 0.2 eV (0.61 on average) were 25% off, and 100% had the right sign. So rev-vdW-DF2 missed our pass mark (0.2 eV and 25%, with differences under 50% off and 85% right in sign). Trends between faces are barely tested. No measured case had a halogen, a precursor or a large ligand, or was on Mo or a compound.", "In all 26 whole reactions that were checked against tabulated enthalpies (of metal halides, carbonyls and RuO₄), all four methods put the way from the gaseous precursor to the film too far uphill, by a mean 1.6 to 1.9 eV a molecule (47% to 57% of the mean size). Their spread doesn't show this error, and how it's shared among the steps is unknown.", "A random 75 early fragments were searched again, about three times as hard and from another seed. In rev-vdW-DF2 that found a state over 0.1 eV lower (3% of a mean formation energy) in 6 of them, by at most 0.8 eV. The larger ones among them had had about 50 to 65 starts on PET-MAD, where later ones have 112."], "first_starts_that_became_something_else_on_PET-MAD": {"MoF3* + F*": 17, "MoF2* + 2 F*": 8, "MoF* + 3 F*": 3}, "adsorption_energy_eV": {"reaction": "MoF4(g) → MoF4*", "unpaired_electrons_in_the_gas": 2, "rev-vdW-DF2": -5.27, "r²SCAN+rVV10": -5.53, "optB88-vdW": -5.25, "RPBE": -3.62, "range": "1.91 eV, 39% of their mean size (0.28 eV without RPBE)", "signs": "agree"}, "formation_energy_eV": {"reaction": "Mo(solid) + 4 HF(g) → MoF4* + 2 H2(g)", "rev-vdW-DF2": -4.9, "r²SCAN+rVV10": -5.53, "optB88-vdW": -5.27, "RPBE": -3.64, "range": "1.89 eV, 39% of their mean size (0.63 eV without RPBE)", "signs": "agree"}, "desorption": {"about": "Whole, by detailed balance with an ideal gas, assuming that every collision sticks with no barrier, on 15 sites a nm². It may react sooner. The adsorbate's atoms vibrate harmonically on a rigid slab, with imaginary modes and those under 50 cm⁻¹ raised to that, which understates the entropy of what is loosely bound.", "°C": [200, 300, 400], "rev-vdW-DF2_zero_point_change_on_adsorbing_eV": 0.05, "free_energy_of_adsorption_at_10_Pa_eV": {"rev-vdW-DF2": [-3.73, -3.43, -3.12], "r²SCAN+rVV10": [-4.0, -3.69, -3.38], "optB88-vdW": [-3.71, -3.41, -3.1], "RPBE": [-2.08, -1.78, -1.47]}, "log10_rate_constant_per_s": {"rev-vdW-DF2": [-36.0, -26.4, -19.7], "r²SCAN+rVV10": [-38.8, -28.7, -21.6], "optB88-vdW": [-35.8, -26.2, -19.5], "RPBE": [-18.4, -11.9, -7.3], "range": [20.4, 16.8, 14.3], "range_without_RPBE": [3.0, 2.5, 2.1]}}, "in_rev-vdW-DF2": {"bonded": "Mo to 6 Mo; F to 1 Mo (×4)", "bonds_to_the_slab_Å": {"Mo1–Mo(s)": [2.56, 2.87, 2.88, 2.95, 3.02, 3.34], "F2–Mo(s)": [2.14], "F3–Mo(s)": [2.11], "F4–Mo(s)": [2.09], "F5–Mo(s)": [2.16]}, "own_bonds_Å": {"Mo1–F2": 2.03, "Mo1–F3": 2.07, "Mo1–F4": 2.09, "Mo1–F5": 2.03}, "bader_charge_e": -1.52, "bader_charges_e": {"Mo1": 1.21, "F2": -0.68, "F3": -0.68, "F4": -0.68, "F5": -0.68}, "work_function_eV": {"clean": 4.45, "with_it": 4.73}, "d_band_centre_of_the_bonded_atoms_when_clean_eV": -0.2, "largest_move_of_a_slab_atom_Å": 0.15, "wavenumbers_cm-1": "57 94 108 149 163 171 201 275 294 315 323 390 423 444 482", "poses_and_their_eV_above_it_on_the_structures_mesh": [["Mo to 6 Mo; F to 1 Mo (×4)", 0.0], ["Mo to 4 Mo; F to 1 Mo (×4)", 0.89]], "structure_Å": "Mo1 0.00 0.00 1.00; F2 1.99 -0.01 1.43; F3 0.10 -1.87 1.89; F4 -1.93 0.12 1.79; F5 -0.21 1.98 1.38; Mo(s) -0.68 0.06 -1.46; Mo(s) 1.33 -1.82 -1.46; Mo(s) 0.29 2.51 -0.65; Mo(s) 2.31 0.60 -0.60; Mo(s) -2.69 -0.76 0.05; Mo(s) -0.61 -2.66 0.07"}, "doubts": ["Some of these results are doubtful; see the notes after them."], "notes_on_the_results": {"doubts": ["In DFT 1 of its 4 starts didn't stay whole, and the lowest of those became MoF3* + F*, so this minimum may be a high and short-lived one, whose energy is no guide to how strongly the face binds it."]}, "run_times": ["a search for a fragment's poses with the learned potential PET-MAD (71 atoms): 414 s on 16 vCPUs (AMD EPYC).", "relaxations with a learned potential, and not DFT (71 atoms): 18 s on one shared H100.", "rev-vdW-DF2 relaxation of a slab, 5 runs (66 to 71 atoms): 29 to 215 s each on 16 vCPUs (AMD EPYC).", "rev-vdW-DF2 single point on a slab, with a search for lower electronic states, 3 runs (66 to 71 atoms): 15 to 270 s each on 16 vCPUs (AMD EPYC).", "r²SCAN+rVV10 single point on a slab, with a search for lower electronic states, 2 runs (66 to 71 atoms): 109 to 124 s each on 16 vCPUs (AMD EPYC).", "optB88-vdW single point on a slab, with a search for lower electronic states, 2 runs (66 to 71 atoms): 31 to 58 s each on 16 vCPUs (AMD EPYC, Intel Xeon).", "RPBE single point on a slab, with a search for lower electronic states, 2 runs (66 to 71 atoms): 29 to 38 s each on 16 vCPUs (AMD EPYC).", "rev-vdW-DF2 force constants of an adsorbate by finite differences in the DFT code (71 atoms): 326 s on 16 vCPUs (AMD EPYC)."]}